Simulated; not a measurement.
{"formula": "Mg2HgZnSe4", "space_group": "I-42m", "property": "point defect", "of": {"defect": "interstitial H"}, "method": {"name": "r²SCAN+rVV10 supercell at one k-point, searched from several starting structures in PBEsol, corrected for its size, and set against HSE06's band edges", "program": "VASP 6.6.1, with our DFT code for the band edges and the permittivity, and pydefect 0.10.1 for the correction", "known_error": "Hydrogen's levels were 0.07 eV from measured ones on average in eight semiconductors; formation energies were 0.5 eV off for Schottky and Frenkel pairs, nearly all in halides, and a like calculation of neutral oxygen vacancies was 0.8 eV off."}, "notes": ["Charges from +1 to −1 were calculated, in a supercell of 48 atoms whose images lie 11.1 Å apart. There, at one mean-value k-point, away from Γ, VASP relaxed ten defect structures with PBEsol, and then, with r²SCAN+rVV10, the best at each charge that the defect held. A relaxation stops, often at its first step in the second functional, once it is predicted to gain under 4 meV more in the first or 8 meV in the second, and that gain is counted. One that runs out of steps may have up to 50 meV left. The size correction (after Kumagai and Oba) uses a static permittivity of 9.8 to 10.1 by axis.", "H₂ is taken as no richer than at 1000 K and 1 bar, and all else is at 0 K.", "Only its likeliest places were calculated, so a lower one may have been missed. Only the nearest neighbours are listed, so longer bonds may be left out.", "The remaining notes are on the crystal's structure and ground state.", "The gap in r²SCAN+rVV10 is typically 20 to 30% too narrow, by our tests.", "With spin–orbit coupling a gap in r²SCAN+rVV10 is usually too narrow, so it needn't be nearer the real one than the gap without."], "values": {"host_band_gap_eV": 2.13, "stable_charges": [1, -1], "transition_levels": [{"charges": "+1/-1", "above_valence_band_eV": 1.75, "below_conduction_band_eV": 0.38}], "formation_energy_with_fermi_level_at_valence_band_top_eV": {"+1": 0.24, "-1": 3.75}, "formation_energy_with_fermi_level_in_mid_gap_eV": 1.31, "growth_for_these_energies": {"favours_the_defect": "most", "chemical_potentials_from_elements_at_0_K_eV": {"H": -0.71}, "in_equilibrium_with": ["H₂ gas at 1000 K and 1 bar"]}}, "structure": {"cell": {"a": 5.936, "c": 11.681}, "sites": [["Mg", "4d", 0, 0.5, 0.25], ["Hg", "2a", 0, 0, 0], ["Zn", "2b", 0, 0, 0.5], ["Se", "8i", 0.2338, 0.2338, 0.3747]], "relaxed_in": "r²SCAN+rVV10", "starting_structure": "a calculated one from the Alexandria database"}, "ground_state": {"method": "r²SCAN+rVV10", "program": "our DFT code", "energy_above_hull_meV_per_atom": 29, "magnetic_order": "none"}, "notes_on_the_results": {"notes": ["Aligned by the mean electrostatic potential, HSE06's valence-band top lies 0.31 eV below r²SCAN+rVV10's, and its conduction-band bottom 0.21 eV above r²SCAN+rVV10's, whose gap is 1.61 eV with the supercell's settings. These values leave out spin–orbit coupling, which narrows the ground state's gap by 0.11 eV. Unless it is said below, a deep level stays put while those edges move, so its depth changes by that edge's shift.", "The level (+1/−1) takes more than one electron at once (negative U), and there the charge 0 lies 0.17 eV higher with its electron self-trapped (and its self-interaction taken out).", "At a charge of +1, it has 1 Se at 1.50 Å, and one Hg atom has moved 0.8 Å away from it. At a charge of −1, it has 1 Zn at 1.70 Å and 2 Mg at 2.11 Å, and one Zn atom has moved 1.0 Å towards it.", "The following capture's numbers are only for information, and aren't settled, since one of its two states is never stable. At a charge of 0 the defect can capture a hole from the valence-band top, which frees 1.92 eV. The atoms then move, by 7.1 amu^½ Å in mass-weighted distance, and give 0.68 eV to phonons, so the emission peaks at 1.24 eV. Of that relaxation, 0.12 eV is the correction for the cell's size, mostly for the ions' polarisation beyond it. The motion and its forces are only those within the cell. By the forces that set off that motion, the phonons' mean energy is 92 meV, and so the Huang–Rhys factor is 7.4. That makes the band 0.59 eV wide at half its height in the cold, and 0.61 eV at 300 K. The two states' parabolas cross 0.56 eV up, which is the classical barrier to capture without light. Any error in HSE06's gap passes into these energies. This capture is at the level (+1/0), 1.92 eV above the valence-band top and 0.21 eV below the conduction-band bottom. That isn't among the levels above, since the state at a charge of 0 misses being stable by 0.17 eV where it comes nearest. In that state the electron traps itself. 31% of its orbital is on one Hg, with 53% in all on four Se nearby. The Hg's 3 bonds to Se, of 2.59 Å, lengthen by between 0.12 and 0.15 Å. The Hg moves 0.53 Å relative to those neighbours.", "With the Fermi level at the valence-band top, the formation energy is 2.17 eV at a charge of 0. By these runs that charge is never stable."]}, "run_times": {"this_property": ["Our DFT code, r²SCAN single point, 2 runs (8 atoms): 8 s (75 k-points) and 9 s (200 k-points) on 4 vCPUs (Intel Xeon 6975P-C).", "Our DFT code, r²SCAN single point with band energies, 3 runs (8 atoms): from 9 s (75 k-points, bands at 3 k-points) to 15 s (75 k-points, bands at 49 k-points) on 4 vCPUs, summing to 33 s.", "Our DFT code, HSE06 single point (8 atoms, 75 k-points): 30 s on 16 vCPUs (AMD EPYC).", "Our DFT code, r²SCAN DFPT Γ-point phonons, permittivity and Born charges with their ground state (8 atoms, 75 k-points, 7×7×7 k-mesh for the density and further k-points of its own for the field's response): 88 s on 4 vCPUs (AMD EPYC 9R45).", "pydefect, finite-size charge corrections, 14 runs: 2 to 3 s each on 4 vCPUs (AMD EPYC), summing to 33 s.", "Its runs, timed or not, include those on the perfect crystal, and any on an element, but not those behind its hull of competing phases."]}}